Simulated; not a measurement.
{"material": "amorphous SiO₂/largely crystalline HfO₂ with an oxide layer of 50% Cs and 50% Tl", "family": "dipole layers between amorphous silica and largely crystalline hafnia", "design": {"dopant": "Tl", "codopant": "Cs", "share": 50}, "added_cations_1e14_per_cm2": {"Cs": 3.63, "Tl": 3.63}, "method": "Learned potentials made this structure. NEP89 quenched the two films, and PET-MAD relaxed them, and then, with every mass set to 25 u, melted the middle of the stack at 5000 K, held it at 3200 K for 4.5 ps, cooled it to 1400 K in 9 ps and then to 100 K, and relaxed it. r²SCAN at 500 eV (PAW, Γ point, dipole correction) then relaxed it for up to 12 steps, towards 0.12 eV/Å. Atoms tagged 0 stayed where the potentials put them, and those tagged 2 moved as one body. The undoped stacks' and crystalline oxides' values were calculated beforehand in the DFT code, with the same PAW files. A threshold shift is the vacuum step of a blank, which is the same stack with a layer of HfO₂, less this stack's.", "check_against_measurements": "This method missed its check: for six elements, differences between mean shifts were 0.32 V off, where 0.25 was allowed and predicting no change gives 0.44. That supports a large change's direction, and not its size. The other quantities are unchecked. No measured shift was compared for Cs. No measured shift was compared for Tl.", "limits": "There is no silicon channel, gate metal or fixed charge, and the layer was put at the interface by hand. The potentials have no explicit long-range electrostatics. PET-MAD's energies favour large dipoles more than r²SCAN's do, so it probably exaggerates differences between layers. The slab's free faces can set its gap. The melt's height is fixed by an assumed volume for each oxide, which the added thickness mostly repeats.", "note": "This is one small glass. Its step scatters from glass to glass by 0.6 to 1.2 V, depending on the layer, so only the mean of many is a prediction. A state's shares are as the DFT code divides it among the atoms, and another division would give other shares.", "zero_of_the_shifts": "The blank only adds HfO₂ to HfO₂, which should shift nothing, yet its vacuum step lies 0.26 ± 0.05 V from that of the stack with no layer, for an unknown cause. So the zero of these shifts is unsure by about that much, and those from the blank were mostly more negative than the measured ones.", "threshold_shift_of_all_cells_V": {"mean": -1.722, "standard_error": 0.103, "cells": 122, "mean_from_the_stack_with_no_layer": -1.457}, "r2SCAN": {"vacuum_step_hafnia_less_silica_eV": 0.059, "slab_gap_eV": 3.557, "highest_filled_state_shares": {"O": 0.66, "Si": 0.02, "Hf": 0.02, "Cs": 0.02, "Tl": 0.27}, "lowest_empty_state_shares": {"O": 0.51, "Si": 0.13, "Hf": 0.02, "Cs": 0.07, "Tl": 0.27}, "threshold_shift_V": -1.066, "largest_force_left_eV_per_angstrom": 0.106, "dopants": {"Cs": {"effective_coordination_number": 4.49, "oxygen_bond_angstrom": 3.055, "share_of_its_oxygens_on_Si": 0.53, "share_of_its_oxygens_on_Hf": 0.47}, "Tl": {"effective_coordination_number": 3.03, "oxygen_bond_angstrom": 2.507, "share_of_its_oxygens_on_Si": 0.23, "share_of_its_oxygens_on_Hf": 0.77}}, "Si_O_Si_bridges": 47, "oxygens_on_one_Si": 2, "O_O_bonds": 0}, "structure_from_the_learned_potentials": {"cell_angstrom": [10.5, 10.5, 30.0], "elements": "O Si O Si O O O O O O Si O Si O O O O Si O Si O O O Si O O Si O O O O Si Si Si O O Si O Si O O O O O O O Si Si Si O Si O Si Si O Si O O O O Si O Si Si O O O O O O Si O O Hf O O Hf Hf Hf Hf O Hf O O Hf O Hf Hf Hf Hf O Hf O O O Hf O O Hf Hf O O O O O O O O O O O Hf Hf O O O O O Hf O Hf Hf O Hf Hf O O O Hf O O O O O O O Hf O O O O O O O Cs O Cs O O Tl Cs Cs Tl Tl O Tl", "tags": "011100111010010010100100011001100000111000110001110100000111101111111011211212222112122221111221122112222122121211212221211211122221121111121211111111111111", "positions_angstrom": [[3.092, 1.121, 7.687], [0.384, 8.706, 11.449], [5.382, 5.914, 9.811], [5.89, 9.132, 10.908], [2.183, 6.984, 5.896], [3.866, 6.94, 7.936], [1.756, 2.194, 9.729], [10.238, 8.206, 10.042], [2.792, 0.794, 11.713], [9.058, 6.115, 8.605], [2.879, 9.928, 10.826], [5.565, 9.463, 7.529], [1.804, 0.98, 8.652], [0.236, 5.745, 10.559], [3.583, 2.873, 5.873], [0.832, 9.074, 6.534], [9.389, 1.497, 10.093], [8.568, 6.41, 7.095], [2.005, 10.112, 9.48], [7.041, 9.083, 8.09], [3.903, 4.361, 8.17], [10.491, 7.554, 12.545], [1.005, 6.893, 8.207], [4.42, 4.039, 6.656], [9.868, 6.897, 6.205], [5.595, 7.777, 11.748], [6.827, 1.278, 12.043], [9.535, 0.22, 5.526], [8.294, 2.97, 8.156], [0.521, 2.1, 12.078], [4.408, 9.624, 10.478], [8.001, 0.454, 6.059], [0.483, 0.132, 6.261], [3.167, 1.306, 6.082], [6.786, 10.088, 5.321], [8.024, 4.979, 6.472], [2.98, 5.04, 11.724], [7.197, 5.838, 11.767], [8.145, 4.561, 12.212], [7.524, 7.674, 7.336], [7.779, 2.079, 5.88], [0.487, 0.898, 7.708], [6.887, 8.841, 9.665], [9.577, 5.156, 12.825], [7.997, 10.326, 7.588], [5.934, 3.531, 6.862], [3.774, 6.914, 6.292], [8.207, 2.598, 9.782], [1.973, 2.152, 11.339], [2.025, 8.755, 11.569], [7.532, 3.424, 6.804], [4.489, 5.446, 12.223], [3.947, 5.738, 9.043], [5.308, 9.598, 5.932], [4.627, 8.132, 5.58], [0.841, 7.464, 6.684], [4.285, 0.281, 5.514], [6.859, 1.93, 10.483], [6.675, 10.134, 11.861], [10.245, 10.117, 11.833], [9.758, 1.152, 11.638], [4.343, 5.45, 5.828], [10.364, 6.731, 9.339], [5.695, 6.21, 11.371], [8.511, 3.863, 10.772], [1.781, 5.633, 12.659], [2.828, 3.437, 11.799], [2.851, 5.654, 10.225], [8.44, 1.361, 12.548], [1.712, 0.873, 5.449], [0.267, 5.986, 12.156], [7.428, 3.85, 13.404], [3.741, 3.114, 22.672], [8.378, 8.448, 18.599], [6.931, 4.867, 21.096], [8.941, 8.361, 24.627], [3.072, 8.161, 19.339], [10.238, 3.11, 24.255], [2.327, 8.362, 23.154], [4.99, 3.11, 24.256], [6.462, 10.11, 22.864], [8.629, 1.146, 19.188], [1.612, 6.556, 19.094], [8.99, 6.609, 22.669], [0.797, 10.232, 20.643], [8.941, 1.363, 24.626], [10.238, 6.609, 24.254], [10.239, 10.109, 24.256], [7.575, 1.36, 23.151], [2.904, 4.846, 19.21], [4.158, 6.359, 19.833], [6.158, 3.162, 20.212], [7.283, 1.385, 21.046], [8.99, 10.109, 22.669], [3.692, 8.363, 24.63], [5.115, 6.311, 17.391], [2.226, 10.118, 19.185], [3.692, 4.867, 24.631], [2.326, 4.863, 23.155], [6.116, 6.607, 20.345], [9.34, 7.029, 19.578], [0.882, 4.86, 24.677], [3.692, 1.363, 24.629], [8.942, 4.862, 24.628], [1.213, 6.612, 22.866], [3.774, 7.92, 17.519], [8.992, 3.11, 22.668], [6.135, 8.359, 24.675], [2.038, 1.393, 21.059], [6.463, 3.11, 22.866], [9.088, 8.504, 16.833], [4.989, 10.109, 24.256], [3.229, 1.574, 19.191], [4.976, 1.115, 20.008], [6.134, 1.36, 24.678], [6.572, 7.452, 18.519], [1.212, 3.11, 22.868], [1.213, 10.112, 22.867], [7.576, 4.86, 23.151], [10.059, 1.483, 20.576], [2.325, 1.361, 23.155], [0.31, 6.418, 20.676], [9.799, 9.752, 19.43], [7.575, 8.361, 23.152], [6.112, 10.094, 20.636], [1.884, 4.87, 21.099], [4.2, 3.417, 19.763], [3.741, 10.111, 22.671], [4.989, 6.609, 24.255], [6.462, 6.61, 22.864], [3.741, 6.613, 22.671], [7.224, 8.308, 21.017], [1.521, 8.322, 21.019], [0.884, 8.36, 24.679], [5.85, 6.231, 15.675], [6.108, 5.04, 18.793], [0.615, 3.151, 20.786], [9.591, 1.396, 17.544], [9.931, 4.619, 20.332], [0.884, 1.359, 24.679], [3.46, 5.052, 17.319], [6.134, 4.859, 24.677], [4.685, 8.746, 20.324], [7.395, 2.702, 18.77], [4.223, 10.077, 15.323], [1.685, 3.132, 19.05], [7.71, 1.963, 15.567], [7.215, 10.18, 18.92], [5.765, 1.683, 13.116], [5.226, 3.93, 14.305], [1.012, 6.645, 16.149], [7.79, 7.758, 14.289], [2.367, 3.09, 16.038], [0.4, 10.264, 16.698], [3.496, 1.542, 17.291], [8.488, 4.829, 18.036]]}, "structure_after_r2SCAN": {"cell_angstrom": [10.5, 10.5, 30.0], "elements": "O Si O Si O O O O O O Si O Si O O O O Si O Si O O O Si O O Si O O O O Si Si Si O O Si O Si O O O O O O O Si Si Si O Si O Si Si O Si O O O O Si O Si Si O O O O O O Si O O Hf O O Hf Hf Hf Hf O Hf O O Hf O Hf Hf Hf Hf O Hf O O O Hf O O Hf Hf O O O O O O O O O O O Hf Hf O O O O O Hf O Hf Hf O Hf Hf O O O Hf O O O O O O O Hf O O O O O O O Cs O Cs O O Tl Cs Cs Tl Tl O Tl", "tags": "011100111010010010100100011001100000111000110001110100000111101111111011211212222112122221111221122112222122121211212221211211122221121111121211111111111111", "positions_angstrom": [[3.092, 1.121, 7.687], [0.427, 8.68, 11.43], [5.377, 5.918, 9.812], [5.913, 9.121, 10.905], [2.183, 6.984, 5.896], [3.866, 6.94, 7.936], [1.758, 2.186, 9.723], [10.242, 8.197, 10.034], [2.806, 0.77, 11.683], [9.058, 6.115, 8.605], [2.907, 9.911, 10.793], [5.565, 9.463, 7.529], [1.804, 0.98, 8.652], [0.256, 5.733, 10.547], [3.583, 2.873, 5.873], [0.832, 9.074, 6.534], [9.424, 1.482, 10.076], [8.568, 6.41, 7.095], [2.027, 10.1, 9.449], [7.041, 9.083, 8.09], [3.903, 4.361, 8.17], [10.549, 7.533, 12.527], [1.005, 6.893, 8.207], [4.42, 4.039, 6.656], [9.868, 6.897, 6.205], [5.607, 7.772, 11.742], [6.86, 1.271, 12.041], [9.535, 0.22, 5.526], [8.294, 2.97, 8.156], [0.545, 2.086, 12.074], [4.44, 9.621, 10.451], [8.001, 0.454, 6.059], [0.483, 0.132, 6.261], [3.167, 1.306, 6.082], [6.786, 10.088, 5.321], [8.024, 4.979, 6.472], [3.0, 5.02, 11.717], [7.213, 5.824, 11.736], [8.156, 4.538, 12.169], [7.524, 7.674, 7.336], [7.779, 2.079, 5.88], [0.487, 0.898, 7.708], [6.895, 8.816, 9.651], [9.578, 5.138, 12.799], [7.997, 10.326, 7.588], [5.934, 3.531, 6.862], [3.774, 6.914, 6.292], [8.243, 2.59, 9.78], [1.994, 2.137, 11.332], [2.071, 8.712, 11.511], [7.532, 3.424, 6.804], [4.489, 5.459, 12.222], [3.947, 5.738, 9.043], [5.308, 9.598, 5.932], [4.627, 8.132, 5.58], [0.841, 7.464, 6.684], [4.285, 0.281, 5.514], [6.902, 1.923, 10.476], [6.721, 10.12, 11.828], [10.318, 10.103, 11.813], [9.791, 1.128, 11.623], [4.343, 5.45, 5.828], [10.366, 6.721, 9.342], [5.706, 6.2, 11.38], [8.565, 3.879, 10.715], [1.79, 5.584, 12.652], [2.865, 3.416, 11.762], [2.85, 5.642, 10.218], [8.478, 1.304, 12.529], [1.712, 0.873, 5.449], [0.279, 5.956, 12.148], [7.439, 3.712, 13.267], [4.387, 3.164, 22.376], [8.99, 8.468, 18.353], [7.566, 4.925, 20.804], [9.588, 8.411, 24.331], [3.708, 8.18, 19.075], [10.884, 3.159, 23.959], [2.973, 8.412, 22.858], [5.636, 3.16, 23.96], [7.108, 10.16, 22.568], [9.253, 1.165, 18.899], [2.249, 6.595, 18.815], [9.637, 6.659, 22.373], [1.428, 10.265, 20.346], [9.587, 1.413, 24.33], [10.884, 6.659, 23.958], [10.886, 10.159, 23.96], [8.221, 1.41, 22.855], [3.513, 4.862, 18.94], [4.786, 6.361, 19.52], [6.786, 3.255, 19.87], [7.882, 1.432, 20.744], [9.636, 10.159, 22.373], [4.338, 8.413, 24.334], [5.693, 6.294, 17.152], [2.862, 10.126, 18.91], [4.338, 4.916, 24.335], [2.972, 4.913, 22.859], [6.722, 6.679, 20.091], [10.002, 7.071, 19.289], [1.529, 4.91, 24.381], [4.338, 1.413, 24.333], [9.588, 4.912, 24.332], [1.859, 6.662, 22.57], [4.414, 7.956, 17.259], [9.638, 3.16, 22.372], [6.781, 8.409, 24.379], [2.665, 1.438, 20.755], [7.11, 3.159, 22.57], [9.634, 8.547, 16.554], [5.636, 10.159, 23.96], [3.824, 1.59, 18.898], [5.617, 1.074, 19.528], [6.78, 1.41, 24.382], [7.21, 7.425, 18.243], [1.859, 3.16, 22.572], [1.859, 10.162, 22.571], [8.222, 4.91, 22.855], [10.684, 1.519, 20.278], [2.971, 1.411, 22.859], [0.95, 6.46, 20.398], [10.438, 9.79, 19.124], [8.221, 8.41, 22.856], [6.726, 10.144, 20.35], [2.504, 4.905, 20.815], [4.799, 3.409, 19.479], [4.387, 10.161, 22.375], [5.635, 6.659, 23.959], [7.108, 6.66, 22.568], [4.388, 6.663, 22.375], [7.882, 8.363, 20.709], [2.166, 8.362, 20.74], [1.53, 8.41, 24.383], [6.357, 6.075, 15.41], [6.709, 5.009, 18.521], [1.21, 3.195, 20.525], [10.152, 1.411, 17.202], [10.562, 4.67, 20.027], [1.53, 1.409, 24.383], [4.037, 5.077, 17.057], [6.78, 4.909, 24.381], [5.35, 8.704, 20.084], [8.07, 2.75, 18.48], [4.523, 10.187, 14.983], [2.258, 3.174, 18.759], [7.899, 1.97, 15.519], [7.846, 10.197, 18.645], [5.763, 1.612, 13.093], [5.258, 3.949, 14.37], [1.696, 6.709, 15.858], [8.008, 7.964, 14.196], [2.252, 2.972, 16.099], [0.857, 10.227, 16.322], [3.872, 1.589, 16.978], [9.129, 4.904, 17.727]]}, "run_times": ["melt and quench of 2 cells with the learned potential PET-MAD, 64 runs (156 atoms): 1,880 to 4,487 s each on 4 vCPUs (AMD EPYC, Intel Xeon).", "r²SCAN relaxation, 124 runs (156 atoms): 123 to 1,184 s each on 16 vCPUs (AMD EPYC, Intel Xeon).", "HSE06 single point, 4 runs (156 atoms): 455 to 1,571 s each on 16 vCPUs (AMD EPYC, Intel Xeon)."]}